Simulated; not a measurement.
{"formula": "YPt9Sn2", "space_group": "P4/mmm", "property": "relaxed structure and formation energy", "method": {"name": "r²SCAN", "program": "our DFT code", "known_error": "On alloys and other crystals with few anions or none in our tests, it missed measured formation enthalpies by 0.05 eV per atom and volumes by 1.5% on average. Its competing phases and elements may have used any of our builds. Put on one zero, their energies agreed within 0.13 meV per atom in nine of ten, but about one magnetic run in fifty ended in another state."}, "notes": ["A learned potential took the relaxation's first steps, and DFT finished it. No distortion of lower symmetry was looked for, except any that an order of spins or orbitals brings, so the crystal may be unstable against one.", "The values with spin–orbit coupling rest on a further run, with no atom moved. All the others leave it out. In our tests on six compounds, our DFT code and VASP differed by 0.01 eV per atom on average in the coupling's effect on the formation energy.", "The hull is built from a list of measured and predicted phases of these elements, in the same method. Most of those were relaxed by a learned potential and then loosely by DFT, which in a few left the potential's cell as it was.", "In our tests the cohesive energies of 22 transition metals missed by 0.4 eV per atom on average, and a compound carries its elements' errors in proportion.", "The states at the Fermi level are averaged over about 0.1 eV.", "A label such as Pt1 counts that element's sites, in the structure's order.", "The formation energy is relative to hcp Y (ferromagnetic in r²SCAN, unlike the real metal; the moments lower that metal by about 40 meV per Y atom), fcc Pt and grey Sn.", "Our list of phases has no other structure of this formula, so none was compared.", "r²SCAN puts grey tin, the reference for Sn, about 0.1 eV per atom too far below white tin, the metal (against the real difference in Mehl et al., arXiv:2010.07168). So a metal's formation energy can be about 0.1 eV too high for each Sn atom, as our fit to measured intermetallics also finds, with a wide scatter. That changes its energy above the hull only where elemental Sn is a competing phase."], "values": {"formation_energy_eV_per_atom": -0.612, "energy_above_hull_meV_per_atom": 2, "cohesive_energy_eV_per_atom": 5.76, "band_gap_eV": 0.0, "states_at_fermi_level_per_eV_per_atom": 0.47, "unenhanced_sommerfeld_coefficient_mJ_per_K2_per_mol_of_atoms": 1.11, "density_g_per_cm3": 17.36, "volume_Å3_per_atom": 16.6, "magnetic_order": "none", "formation_energy_with_spin_orbit_eV_per_atom": -0.57, "band_gap_with_spin_orbit_eV": 0.0, "states_at_fermi_level_with_spin_orbit_per_eV_per_atom": 0.42, "dimensions_of_bonding": 3, "is_polar": false, "nearest_neighbours_Å": {"Pt–Sn": 2.82, "Pt–Pt": 2.83, "Y–Pt": 2.87}, "neighbours": {"Y": "12 Pt (4 at 2.87 and 8 at 2.91 Å) [cuboctahedron]", "Pt1": "4 Y at 2.87 Å and 8 Pt at 2.91 Å [cuboctahedron]", "Pt2": "8 Pt (4 at 2.83 and 4 at 2.87 Å) and 4 Sn at 2.85 Å [cuboctahedron]", "Pt3": "8 Pt (4 at 2.83 and 4 at 2.85 Å) and 4 Sn at 2.87 Å [cuboctahedron]", "Pt4": "2 Sn at 2.82 Å, 8 Pt (2 at 2.85, 4 at 2.87 and 2 at 2.91 Å) and 2 Y at 2.91 Å", "Sn": "12 Pt (4 at 2.82, 4 at 2.85 and 4 at 2.87 Å) [cuboctahedron]"}, "lowest_mixture_of_other_formulas": [{"formula": "Pt3Sn", "space_group": "Pm-3m", "share_of_atoms": 0.583, "formation_energy_eV_per_atom": -0.393, "structure_is_from": "the Materials Project"}, {"formula": "Y4Pt15Sn", "space_group": "P4/mmm", "share_of_atoms": 0.417, "formation_energy_eV_per_atom": -0.924, "structure_is_by_analogy": true}], "energy_above_that_mixture_meV_per_atom": 2}, "structure": {"cell": {"a": 4.053, "c": 12.121}, "sites": [["Y", "1a", 0, 0, 0], ["Pt", "1c", 0.5, 0.5, 0], ["Pt", "2e", 0, 0.5, 0.5], ["Pt", "2h", 0.5, 0.5, 0.337], ["Pt", "4i", 0, 0.5, 0.1719], ["Sn", "2g", 0, 0, 0.3341]], "relaxed_in": "r²SCAN", "before_relaxation": {"source": "a calculated one from the Alexandria database", "space_group": "P4/mmm", "cell": {"a": 4.084, "c": 12.23}, "sites": [["Y", "1a", 0, 0, 0], ["Pt", "1c", 0.5, 0.5, 0], ["Pt", "2e", 0, 0.5, 0.5], ["Pt", "2h", 0.5, 0.5, 0.3369], ["Pt", "4i", 0, 0.5, 0.1711], ["Sn", "2g", 0, 0, 0.3333]]}}, "notes_on_the_results": {"notes": ["The relaxed crystal is itself among the listed phases, one from Alexandria.", "No lower state came from starting with parallel spins."]}, "run_times": {"relaxation_and_ground_state": ["The learned potential PET-MAD, first guess at the structure, which DFT may not use (12 atoms): 15 s on 4 vCPUs (AMD EPYC).", "Our DFT code, r²SCAN single point, 5 runs (12 atoms): from 11 s (144 k-points, light settings) to 27 s (432 k-points) on 4 vCPUs (AMD EPYC), summing to 99 s.", "Our DFT code, r²SCAN relaxation (12 atoms, 243 k-points, 4 steps): 11 s on 16 vCPUs (AMD EPYC).", "Our DFT code, r²SCAN single point with band energies (12 atoms, 256 k-points, bands at 130 k-points): 13 s on 16 vCPUs (AMD EPYC).", "Our DFT code, r²SCAN single point with density of states (12 atoms, 147 k-points, 1,176-point k-mesh for the density of states): 13 s on 16 vCPUs (AMD EPYC).", "Our DFT code, r²SCAN+SOC single point with density of states (12 atoms, 147 k-points, 1,176-point k-mesh for the density of states): 37 s on 16 vCPUs (AMD EPYC).", "Together these used 27 vCPU-minutes."]}}